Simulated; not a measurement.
{"formula": "BaMnAgP", "space_group": "P4/nmm", "property": "magnetic moments under pressure", "method": {"name": "r²SCAN, from cells of slightly less and more volume with the shape and atoms relaxed, at 0 K", "program": "dft", "known_error": "In our tests of r²SCAN on three strongly magnetic metals, the net moment's fall with pressure was within 12% of the measured one in two of them, but three times too small in YFe₂, and in 29 crystals whose d ln m/d ln V was 1 or more, another meta-GGA found no magnetic order in half, and typically differed by a factor of two in the rest."}, "notes": ["The remaining notes are on the crystal's structure and ground state.", "r²SCAN can give a metal moments that are too large, or that the real one lacks, and can choose the wrong order."], "values": {"log_moment_slope_with_log_volume": 0.45, "hydrostatic_bulk_modulus_GPa": 44.9}, "structure": {"origin_choice": 2, "cell": {"a": 4.009, "c": 11.89}, "sites": [["Ba", "2c", 0.25, 0.25, 0.2607], ["Mn", "2a", 0.75, 0.25, 0], ["Ag", "2b", 0.75, 0.25, 0.5], ["P", "2c", 0.25, 0.25, 0.8828]], "relaxed_in": "r²SCAN", "starting_structure": "a calculated one from the Alexandria database"}, "ground_state": {"method": "r²SCAN", "program": "dft", "energy_above_hull_meV_per_atom": 70, "magnetic_order": "antiferromagnetic"}, "notes_on_the_results": {"notes": ["With 2% less and more volume (steps of 0.02 in ln V), and the shape and atoms relaxed, in the same magnetic order, the pressure changes by +0.94 and −0.86 GPa, which is a bulk modulus of 44.9 GPa. Each 1% of volume changes a by 0.29% and c by 0.42%.", "The integral of the spin density's size, which is 1.04 μB per atom, changes by −0.91% when squeezed and by +0.87% when stretched, so d ln m/d ln V is 0.45."]}, "run_times": {"this_property": ["r²SCAN relaxation in a fixed cell, 5 runs (8 atoms, 432 k-points, spin-polarised): from 13 s (1 step) to 21 s (3 steps) on 16 vCPUs (AMD EPYC), summing to 84 s."]}}